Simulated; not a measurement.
{"material": "amorphous P₂Ti₂O₉ on GaN", "family": "amorphous insulators on GaN and silicon carbide", "design": {"channel": "GaN", "host": "Ti", "guest": "P", "share": 0.5, "nitrogen": 0}, "what": "one cell of amorphous P₂Ti₂O₉", "formula": "Ti16O72P16", "method": "Quenched from the melt with the learned potential PET-MAD, which also gave the vibrations, and relaxed with its cell in r²SCAN (our DFT code). The gap with vibrations is from one snapshot, so its difference from the gap at rest is noisy. A gap is at Γ. It passes over one filled level for every 20 anions, and up to as many empty ones that are spread over fewer than ten atoms. The optical permittivity is from r²SCAN in VASP.", "check_against_measurements": {"summary": "Barriers for holes were compared with 18 photoemission values from three groups, mostly of simple oxides on GaN. A change of insulator within one group's values was 0.63 eV off, against 1.03 eV for predicting no change, but among the metal oxides alone it was hardly better than predicting no change. Barriers for electrons failed the same check (1.6 eV off, no better than no change), and oxynitrides, the interface's own dipole and the other properties are unchecked.", "properties": {"barrier for holes": {"bar": "missed, with an error in a change of 0.63 eV, where 0.5 was allowed and predicting no change gives 1.03", "least_change_taken_as_resolved": "0.65 eV"}}, "failed": {"barrier for electrons": "an error in a change of 1.63 eV, against a bar of 0.50 and 1.60 for predicting no change"}}, "known_limit": "Against 12 measured cases on GaN and SiC, ten of this method's conduction edges were within about 0.8 eV, as often high as low. MgO's was about 3 eV too low, and that of an oxide of Al and Ti 1.5 eV too high. So a change in the barrier for electrons between insulators was no better than predicting none.", "caveats": ["By our own rule, a cell is partly crystallised if its cations' strongest Bragg peak is over half a perfect crystal's. Glassy ones have 0.15 to 0.4 of it, and some lie between.", "The hybrid's gaps of these glasses can miss those of real films by about 2 eV either way. Silica's is 9.9 eV against a measured 8.9 (Afanas'ev and Stesmans, 2000), and MgO's barriers on GaN are 2.3 eV for holes and 0.1 for electrons, against a measured 1.2 and 2.8 (Supardan and colleagues, 2019)."], "quench_ps": 14.4, "partly_crystallised": false, "density_g_cm3": 2.376, "optical_permittivity_zz": 2.897, "gap_ev": {"r2scan": 3.437, "hse06": 4.736, "dielectric_dependent_pbe0": 6.482, "dielectric_dependent_pbe0_with_vibrations": 6.367}, "cations": {"P": {"anions_around": 4.0, "median_bond_angstrom": 1.532}, "Ti": {"anions_around": 5.188, "median_bond_angstrom": 1.928}}, "largest_force_left_ev_angstrom": 0.057, "structure_from_learned_potential": {"lattice_angstrom": [[11.91, 0.0, 0.0], [0.0, 11.91, 0.0], [0.0, 0.0, 11.91]], "sites_fractional": [["O", 0.0176, 0.0208, 0.2775], ["P", 0.487, 0.4578, 0.2714], ["Ti", 0.2526, 0.7521, 0.8552], ["P", 0.157, 0.3655, 0.9191], ["O", 0.4888, 0.5985, 0.0197], ["O", 0.798, 0.3515, 0.3171], ["O", 0.5773, 0.3742, 0.2369], ["P", 0.8932, 0.0555, 0.2646], ["P", 0.2957, 0.0916, 0.3999], ["O", 0.8317, 0.0039, 0.9708], ["O", 0.5572, 0.5654, 0.3007], ["O", 0.4179, 0.426, 0.378], ["P", 0.4224, 0.6785, 0.5665], ["Ti", 0.6597, 0.9364, 0.2079], ["O", 0.975, 0.5931, 0.8127], ["O", 0.15, 0.4852, 0.8625], ["O", 0.8597, 0.1223, 0.3685], ["O", 0.5703, 0.5398, 0.8411], ["Ti", 0.1281, 0.1337, 0.2726], ["O", 0.6935, 0.0647, 0.5422], ["Ti", 0.7862, 0.1521, 0.0204], ["P", 0.1673, 0.9971, 0.7741], ["O", 0.4051, 0.7207, 0.2183], ["O", 0.4959, 0.9684, 0.7103], ["O", 0.5047, 0.6212, 0.6559], ["O", 0.4986, 0.7156, 0.4708], ["O", 0.1891, 0.4239, 0.2944], ["O", 0.1574, 0.8697, 0.7853], ["O", 0.257, 0.0372, 0.2872], ["P", 0.7645, 0.894, 0.9569], ["O", 0.7957, 0.3832, 0.7792], ["O", 0.2057, 0.1866, 0.4061], ["Ti", 0.5597, 0.0787, 0.4414], ["O", 0.2963, 0.7169, 0.0028], ["O", 0.8128, 0.5562, 0.2187], ["O", 0.8032, 0.2526, 0.5278], ["O", 0.051, 0.5663, 0.4921], ["P", 0.5666, 0.5056, 0.9753], ["O", 0.992, 0.3592, 0.5016], ["O", 0.0974, 0.7411, 0.9385], ["O", 0.015, 0.2536, 0.2835], ["O", 0.9483, 0.1956, 0.9756], ["Ti", 0.0055, 0.2598, 0.1145], ["O", 0.4531, 0.1637, 0.0764], ["O", 0.6273, 0.8066, 0.28], ["O", 0.1515, 0.0603, 0.8889], ["P", 0.0676, 0.4543, 0.54], ["O", 0.9181, 0.4072, 0.1366], ["O", 0.132, 0.1786, 0.1272], ["P", 0.4942, 0.6363, 0.7902], ["O", 0.4145, 0.1383, 0.3938], ["O", 0.0862, 0.3699, 0.0239], ["Ti", 0.2771, 0.4853, 0.4224], ["O", 0.3644, 0.7819, 0.6149], ["O", 0.4948, 0.0077, 0.9499], ["O", 0.6762, 0.5032, 0.0377], ["O", 0.8192, 0.9549, 0.2422], ["O", 0.2181, 0.6132, 0.3399], ["O", 0.8504, 0.8009, 0.9255], ["P", 0.5206, 0.0556, 0.0654], ["O", 0.0623, 0.0512, 0.7157], ["O", 0.7076, 0.8617, 0.0677], ["O", 0.4022, 0.4834, 0.1804], ["O", 0.8945, 0.193, 0.757], ["O", 0.735, 0.2084, 0.8898], ["Ti", 0.418, 0.2666, 0.9532], ["Ti", 0.3805, 0.9441, 0.6092], ["Ti", 0.3557, 0.6304, 0.1037], ["Ti", 0.5155, 0.9012, 0.8384], ["O", 0.5538, 0.7439, 0.8165], ["O", 0.7415, 0.2842, 0.0998], ["P", 0.9245, 0.5328, 0.1647], ["O", 0.167, 0.6441, 0.7349], ["O", 0.2814, 0.0093, 0.4976], ["P", 0.1593, 0.5407, 0.2491], ["O", 0.8861, 0.1341, 0.1593], ["P", 0.7849, 0.2612, 0.7796], ["O", 0.4867, 0.9587, 0.5013], ["O", 0.365, 0.8482, 0.8485], ["O", 0.0589, 0.4602, 0.6767], ["P", 0.6978, 0.1907, 0.5653], ["O", 0.1934, 0.4115, 0.5265], ["O", 0.9485, 0.6056, 0.063], ["Ti", 0.5189, 0.7137, 0.3152], ["O", 0.2014, 0.5719, 0.1338], ["O", 0.5906, 0.2304, 0.5056], ["O", 0.6501, 0.0802, 0.0786], ["O", 0.2769, 0.0231, 0.7131], ["O", 0.6782, 0.9091, 0.864], ["O", 0.629, 0.0422, 0.3157], ["Ti", 0.8941, 0.2778, 0.3992], ["O", 0.5144, 0.3905, 0.9732], ["O", 0.5042, 0.9655, 0.1547], ["O", 0.6911, 0.2132, 0.6951], ["Ti", 0.965, 0.6947, 0.9346], ["Ti", 0.0249, 0.1537, 0.8381], ["P", 0.0874, 0.5527, 0.7654], ["O", 0.3712, 0.6267, 0.8153], ["O", 0.3409, 0.5889, 0.5289], ["O", 0.4396, 0.212, 0.8323], ["O", 0.0265, 0.5548, 0.2497], ["O", 0.1117, 0.2832, 0.8311], ["O", 0.2781, 0.3475, 0.9481], ["Ti", 0.7305, 0.4022, 0.1824]]}, "structure_after_r2scan": {"lattice_angstrom": [[11.529, 0.493, -0.278], [0.493, 12.221, -0.298], [-0.278, -0.298, 12.004]], "sites_fractional": [["O", 0.0395, 0.0277, 0.2673], ["P", 0.491, 0.4575, 0.2655], ["Ti", 0.2316, 0.7458, 0.8615], ["P", 0.1511, 0.357, 0.9173], ["O", 0.4721, 0.5953, 0.0146], ["O", 0.8034, 0.3616, 0.3134], ["O", 0.5811, 0.3667, 0.2262], ["P", 0.9075, 0.0598, 0.2499], ["P", 0.3211, 0.0889, 0.3893], ["O", 0.8259, 0.9938, 0.9682], ["O", 0.5696, 0.5561, 0.2915], ["O", 0.425, 0.4405, 0.371], ["P", 0.4311, 0.6826, 0.5631], ["Ti", 0.6801, 0.9208, 0.234], ["O", 0.9588, 0.5798, 0.8011], ["O", 0.1432, 0.4726, 0.861], ["O", 0.8659, 0.1322, 0.3502], ["O", 0.5747, 0.5501, 0.8444], ["Ti", 0.1473, 0.1335, 0.2545], ["O", 0.7241, 0.0933, 0.5805], ["Ti", 0.7792, 0.1467, 0.0026], ["P", 0.1339, 0.9748, 0.7655], ["O", 0.406, 0.7173, 0.2215], ["O", 0.4493, 0.9807, 0.7455], ["O", 0.5142, 0.6301, 0.6607], ["O", 0.5085, 0.7047, 0.4687], ["O", 0.195, 0.4308, 0.2889], ["O", 0.1206, 0.8563, 0.7923], ["O", 0.2827, 0.0313, 0.2765], ["P", 0.7484, 0.8965, 0.9619], ["O", 0.7842, 0.397, 0.84], ["O", 0.2303, 0.191, 0.3851], ["Ti", 0.5889, 0.066, 0.4762], ["O", 0.2761, 0.7158, 0.0082], ["O", 0.8011, 0.5615, 0.2175], ["O", 0.8186, 0.2648, 0.5211], ["O", 0.1037, 0.5443, 0.4815], ["P", 0.5599, 0.5057, 0.9687], ["O", 0.0146, 0.3586, 0.4864], ["O", 0.0709, 0.7257, 0.9365], ["O", 0.02, 0.2514, 0.2701], ["O", 0.9447, 0.1853, 0.9634], ["Ti", 0.9986, 0.2588, 0.1056], ["O", 0.4398, 0.1766, 0.0966], ["O", 0.639, 0.7869, 0.2731], ["O", 0.1541, 0.0526, 0.8702], ["P", 0.0998, 0.4362, 0.5354], ["O", 0.9158, 0.4108, 0.1385], ["O", 0.1364, 0.1782, 0.1122], ["P", 0.4928, 0.647, 0.7924], ["O", 0.4461, 0.1177, 0.3936], ["O", 0.0675, 0.3627, 0.0102], ["Ti", 0.2739, 0.4943, 0.4275], ["O", 0.3726, 0.791, 0.6074], ["O", 0.4607, 0.9903, 0.9994], ["O", 0.6693, 0.4992, 0.0423], ["O", 0.8408, 0.9583, 0.234], ["O", 0.2194, 0.6184, 0.3311], ["O", 0.8232, 0.7919, 0.9217], ["P", 0.5182, 0.0705, 0.0815], ["O", 0.0162, 0.0347, 0.7233], ["O", 0.7045, 0.8749, 0.0768], ["O", 0.4021, 0.4846, 0.1719], ["O", 0.8962, 0.2276, 0.7491], ["O", 0.7313, 0.2017, 0.8675], ["Ti", 0.4257, 0.2725, 0.9707], ["Ti", 0.3748, 0.9485, 0.6123], ["Ti", 0.3439, 0.6296, 0.1077], ["Ti", 0.479, 0.9054, 0.8652], ["O", 0.542, 0.7526, 0.8305], ["O", 0.7546, 0.2857, 0.0875], ["P", 0.9143, 0.5361, 0.1624], ["O", 0.1562, 0.6311, 0.743], ["O", 0.2969, 0.0194, 0.487], ["P", 0.1592, 0.5441, 0.2431], ["O", 0.893, 0.1272, 0.1428], ["P", 0.7806, 0.2858, 0.7905], ["O", 0.5117, 0.9695, 0.5455], ["O", 0.335, 0.8468, 0.8653], ["O", 0.0673, 0.456, 0.6639], ["P", 0.7134, 0.2177, 0.5664], ["O", 0.2293, 0.3901, 0.5287], ["O", 0.9286, 0.5973, 0.0576], ["Ti", 0.5313, 0.7037, 0.3129], ["O", 0.1913, 0.5685, 0.1269], ["O", 0.6025, 0.2323, 0.4929], ["O", 0.635, 0.1048, 0.0415], ["O", 0.2264, 0.9787, 0.6799], ["O", 0.6471, 0.921, 0.8795], ["O", 0.6675, 0.9873, 0.3721], ["Ti", 0.9027, 0.2804, 0.3899], ["O", 0.5137, 0.3948, 0.9472], ["O", 0.5468, 0.0126, 0.1909], ["O", 0.6925, 0.2819, 0.6827], ["Ti", 0.9398, 0.6784, 0.9299], ["Ti", 0.0214, 0.1567, 0.8324], ["P", 0.0811, 0.5426, 0.7643], ["O", 0.3659, 0.637, 0.8075], ["O", 0.3456, 0.5987, 0.5289], ["O", 0.4407, 0.1924, 0.8615], ["O", 0.0208, 0.563, 0.2459], ["O", 0.1216, 0.2721, 0.8252], ["O", 0.2745, 0.3452, 0.9638], ["Ti", 0.7313, 0.4043, 0.1726]]}, "run_times": ["r²SCAN and HSE06 on the channel's crystal in our DFT code (4 atoms): 11 s on 16 vCPUs (Intel Xeon).", "melt, quench and vibrations of the glass with PET-MAD, 6 runs (104 atoms): 1,196 to 1,385 s each on 4 vCPUs (Intel Xeon).", "r²SCAN relaxation of the glass in our DFT code, 6 runs (104 atoms): 151 to 1,055 s each on 16 vCPUs (AMD EPYC, Intel Xeon).", "levels of the glass in our DFT code, once with HSE06 and twice with dielectric-dependent PBE0, 6 runs (104 atoms): 420 to 605 s each on 16 vCPUs (AMD EPYC, Intel Xeon).", "melt and quench of the insulator on the channel with PET-MAD, 10 runs (294 atoms): 1,261 to 2,112 s each on 16 vCPUs (AMD EPYC).", "r²SCAN relaxation of the stack in our DFT code, 10 runs (384 atoms): 366 to 934 s each on 16 vCPUs (AMD EPYC, Intel Xeon)."]}